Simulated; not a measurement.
{"formula": "CsOsIrP2", "space_group": "I-4m2", "property": "Bader charges", "method": {"name": "r²SCAN, with Bader's analysis of the density", "program": "our DFT code", "known_error": "In our tests on over 100 crystals, our DFT code's and VASP's mean charges of an element differed by 0.01 e in the median, and by about 0.3 e at most, in perchlorates, where our DFT code's match a calculation with all the electrons."}, "notes": ["A Bader charge is not an oxidation state: in a salt it's usually smaller, and in an alloy it also counts how the atoms share the space.", "Our own script averages the atoms' charges, and gives any maximum of the density on a bond between two like atoms of a non-metal or metalloid to those atoms.", "Electrons between the atoms, as in an electride, count as an atom's unless the density has a maximum there.", "The values leave out spin–orbit coupling."], "values": {"mean_charges_e": {"Cs": 0.76, "Os": -0.02, "Ir": -0.36, "P": -0.19}, "mean_basin_volumes_Å3": {"Cs": 33.9, "Os": 19.1, "Ir": 19.9, "P": 20.6}}, "structure": {"cell": {"a": 3.983, "c": 14.376}, "sites": [["Cs", "2a", 0, 0, 0], ["Os", "2c", 0, 0.5, 0.25], ["Ir", "2d", 0, 0.5, 0.75], ["P", "4e", 0, 0, 0.3347]], "relaxed_in": "r²SCAN", "starting_structure": "a calculated one from the Open Quantum Materials Database"}, "ground_state": {"method": "r²SCAN", "program": "our DFT code", "energy_above_hull_meV_per_atom": 0, "magnetic_order": "none"}, "run_times": {"this_property": ["Our DFT code, r²SCAN single point with Bader charges (5 atoms, 800 k-points): 41 s on 4 vCPUs (Intel Xeon)."]}}